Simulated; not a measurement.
{"property": "capture of carriers at a defect's level", "host": "bixbyite In₂O₃", "formula": "In2O3", "space_group": "Ia-3", "defect": "an interstitial H next to an interstitial O", "symbol": "H_i–O_i", "level": "(+2/+1)", "method": "Every value is calculated by DFT, and not measured, in our plane-wave PAW DFT code. Each is under its method's name: the screened hybrid HSE06; DD-r²SCAN, which is r²SCAN with a share of 1/ε∞ = 0.232 of unscreened exact exchange; the middle-range hybrid HISS; or plain r²SCAN, whose gap is too narrow. The cell has 160 sites, on r²SCAN's lattice, with one mean-value k-point and smooth cutoffs centred on 510 eV (HSE06 and HISS) and 540 eV (DD-r²SCAN and r²SCAN). Each charge's start came from a search of many sites, shapes and spins in r²SCAN and HSE06, on an earlier build. HSE06 relaxed those starts. To find two states that a downhill path joins, one charge's structure is then given the other charge and relaxed. Each method relaxed both states at those spins, and followed each along the line through the minima, with closed shells kept unpolarised. Lower electronic states were searched for at both minima's structures, and not at the other points. The points take a looser SCF tolerance than the default, which moved a test's energy by under 0.2 meV. Where the carrier leaves its orbital on the defect, the difference of the two curves is extended as a straight line. Levels have Kumagai and Oba's correction (Phys. Rev. B 89, 195205), and count from that method's own band edges. The ions beyond the cell are added, as a second vibration that a point charge displaces, to the relaxation energies, Huang–Rhys factors, light, barriers and cross-sections. Cross-sections follow Alkauskas, Yan and Van de Walle (Phys. Rev. B 90, 075202), on each method's anharmonic curves. All take HSE06's electron–phonon coupling with the bands within 26 meV of the edge, uncorrected for the cell's charge, and a point charge's Sommerfeld factor at HSE06's harmonic mean mass. That analysis is by our own code. There is no spin–orbit coupling, dispersion term, vibrational entropy or narrowing of the gap by vibrations.", "lab_check": {"result": "This kind missed most of the marks that were set before it was compared with measurements. Only its levels passed. The figures are HSE06's, mostly for Si, Ge and GaN, and no gate oxide or silicon nitride was checked.", "levels": "Passed in HSE06 and DD-r²SCAN, and missed in the other two. 55 of 57 were found, and missed by 0.13 eV on average (10% of the gap), and by up to 0.67. DD-r²SCAN's missed by 0.13, HISS's by 0.18 and r²SCAN's by 0.28. Differences within a host missed by 0.14 eV, which is 90% of their mean size, though those over 0.2 eV had the right sign in 93% of pairs. The only three in oxides (Ga₂O₃ and ZnO) were all about 0.4 eV too shallow (34 to 71% of their depth). HSE06's gaps of GaN and AlN are 8% too narrow, and the other hybrids' 5 to 16% too wide. Oxides' gaps may be further off.", "relaxation_energies": "Missed. 20 were too large by 0.17 eV on average (53% of the measured mean), as an offset and not a factor, and the other hybrids' were larger still. In GaN about 0.07 eV of that comes from how the measured ones are defined. Changes within a host were good to 28%, and those over 0.1 eV had the right sign in 96% of pairs. Ten phonon energies were 37% too low, largely as they leave out the ions beyond the cell.", "light": "Missed. All 16 energies were too low, by 0.45 eV on average (17%; DD-r²SCAN's missed by 12% and HISS's by 11%) and by up to 1.3 in ZnO, though changes over 0.2 eV within a host all had the right sign. Ten widths in GaN were within 11% on average, but their order was unreliable.", "cross_sections": "Missed badly. 30 of 44 got a value. The 16 that release under three times their relaxation energy were off by a median factor of 10, and by up to 10⁵. The other 14 were off by a median factor of about 6,000, and by up to 10¹⁰ or more, nearly all too low, as were all 7 at attractive centres.", "barriers": "Missed. The cross-sections' own had a value for only 11, which missed by 0.02 eV on average, or as much as their size. Of the 16 classical barriers on the curves, 8 were under 0.1 eV, and the rest were 0.12 to 2.3 eV. So a high barrier or a small cross-section here doesn't show that the real capture is slow."}, "known_error": "A random sample, of 69 levels of 25 defects, was repeated in HSE06 in a cell about twice as large, at one k-point. In gaps over 2 eV the levels moved by 0.3% of the gap on average, the relaxation energies by 1.5% of their mean and the barriers by 5% of theirs. In narrower gaps those were 1.3%, 7% and 27%, the last mostly in a few cases. Cross-sections typically moved under twofold, but at worst by over 10⁵ (in Ge). By the later, fuller set of those repeats, about one in nine distances between the minima, and one in seven Huang–Rhys factors, moved by 10% or more. Searching 26 crossings in all coordinates changed their barriers by about 20% of their mean, and lowered 5 by over 0.1 eV. In a small cell, VASP's HSE06 repeated 172 sums of the two relaxation energies to 0.3% of their mean in the wider gaps, and to 0.5% in the narrower. In one more it ended in another electronic state, and was 55% higher. A barrier that rests on an extended curve is rough. Searching 61 defects again, with three times the random moves, found a lower state at 7 of their 183 stable charges (4%).", "definitions": "Q is the mass-weighted distance along the straight line from the higher charge's minimum (x = 0) to the lower's (x = 1). A charge's relaxation energy is its energy at the other's structure above its own minimum. Its phonon energy is from the cell's curvature along Q about that minimum, and its Huang–Rhys factor counts the phonons in its relaxation. A barrier on the curves is the least classical energy at which the two states meet, with the carrier at its band's edge. Tunnelling or a crossing off the line can make a real activation energy far lower, and a repulsive centre's field adds to it. Marcus's is (released − λ)²/4λ, for the mean relaxation energy λ, where the two are within twofold. A capture is inverted if it releases more than the final charge's relaxation energy. Light's energies are vertical ones, between the level and that band's edge. They're given where they lie in the gap and both charges keep the carrier on the defect, and don't show that it glows. A width is at half height, for a Gaussian. It takes one vibration along the line for all those in the cell, and so is narrower than they would give wherever soft and stiff ones both take part. A cross-section is for direct capture by many phonons alone, into one final structure, and is the coefficient over √(3kT/m), with the density-of-states mass. It leaves out capture through excited or hydrogen-like states, other vibrations, Auger capture and light, so a real one can be far larger. The carrier is taken to be in its band, though many oxides trap holes by themselves. A host's atom between the sites, with an empty site beside it, has sometimes just swung aside by about 1 Å, with its bonds whole. A small v is a vacancy.", "notes_with_values_in_HSE06_unless_they_name_another_method": ["In this host HSE06 traps a hole with no defect, about 0.12 eV from its band's edge. So a defect binds one only by as much as its level is deeper than that.", "Some of these results are doubtful; see the notes after them."], "band_gap_eV": {"HSE06": 2.6, "DD-r²SCAN": 3.52, "HISS": 3.55, "r²SCAN": 1.67}, "level_above_valence_band_eV": {"HSE06": 0.69, "DD-r²SCAN": 1.11, "HISS": 1.09, "r²SCAN": 0.0}, "distance_between_the_minima_u½Å": {"HSE06": 2.89, "DD-r²SCAN": 2.88, "HISS": 3.0, "r²SCAN": 2.36}, "longest_move_of_an_atom_Å": {"HSE06": 0.3, "DD-r²SCAN": 0.29, "HISS": 0.34, "r²SCAN": 0.16}, "part_of_each_relaxation_energy_from_ions_beyond_the_cell_eV": 0.22, "states": [{"charge": 2, "net_spin_μB": 1, "structure_in_HSE06": "One H lies between the sites, with 1 O at 0.97 Å. One O lies 0.95 Å from a 4-fold site of O, with 1 O at 1.31 Å and 2 In at 2.19 to 2.31 Å. Those two atoms are 3.36 Å apart. Of the host's other atoms, these have drawn apart: O–In from 2.21 to 3.02 Å.", "relaxation_is_a_rough_one_from_an_extended_curve_in": "HSE06 and r²SCAN", "relaxation_energy_eV": {"HSE06": 1.18, "DD-r²SCAN": 1.23, "HISS": 1.41, "r²SCAN": 0.74}, "phonon_energy_meV": {"HSE06": 32, "DD-r²SCAN": 34, "HISS": 33, "r²SCAN": 30}, "Huang_Rhys_factor": {"HSE06": 33.0, "DD-r²SCAN": 33.0, "HISS": 39.0, "r²SCAN": 20.0}}, {"charge": 1, "net_spin_μB": 0, "structure_in_HSE06": "One H lies between the sites, with 1 O at 0.97 Å. One O lies 0.97 Å from a 4-fold site of O, with 1 O at 1.45 Å and 2 In at 2.10 to 2.15 Å. Those two atoms are 3.33 Å apart. Of the host's other atoms, these have drawn apart: O–In from 2.21 to 2.94 Å.", "relaxation_energy_eV": {"HSE06": 1.53, "DD-r²SCAN": 1.59, "HISS": 1.69, "r²SCAN": 1.08}, "phonon_energy_meV": {"HSE06": 39, "DD-r²SCAN": 40, "HISS": 41, "r²SCAN": 36}, "Huang_Rhys_factor": {"HSE06": 36.0, "DD-r²SCAN": 37.0, "HISS": 39.0, "r²SCAN": 27.0}}], "electron_capture": {"reaction": "H_i–O_i(+2) + e⁻ → H_i–O_i(+1)", "centre": "attractive", "energy_released_eV": {"HSE06": 1.92, "DD-r²SCAN": 2.41, "HISS": 2.46, "r²SCAN": 1.67}, "barrier_rests_on_an_extended_curve_in": "r²SCAN", "barrier_on_the_curves_eV": {"HSE06": 0.02, "HISS": 0.09, "r²SCAN": 0.07}, "Marcus's_barrier_eV": {"HSE06": 0.06, "DD-r²SCAN": 0.18, "HISS": 0.13, "r²SCAN": 0.16}, "emitted_light_eV": {"HSE06": 0.39, "DD-r²SCAN": 0.82, "HISS": 0.76, "r²SCAN": 0.59}, "its_width_at_0_K_eV": {"DD-r²SCAN": 0.6, "HISS": 0.6}, "doubts_on_the_cross_section": "In HSE06 the curves cross close to the minimum at which the coupling was taken, where a coupling that is linear in the move vanishes, so the cross-section may be off tenfold or more, mostly by being too small. An attractive centre often captures much faster through its hydrogen-like states.", "direct_multiphonon_cross_section_at_300_K_cm²": {"HSE06": 2.4e-15, "DD-r²SCAN": 7e-16, "HISS": 1e-15, "r²SCAN": 1.5e-15}, "its_range_among_the_hybrids_in_decades": 0.5, "in_HSE06": {"coupling_eV_per_u½Å": 0.046, "coupling_taken_at": "H_i–O_i(+2)", "Sommerfeld_factor_at_300_K": 14.0, "coefficient_at_300_K_cm³_per_s": 6.1e-08, "cross_section_cm²": {"150 K": 3.6e-15, "450 K": 1.9e-15}, "its_activation_energy_near_300_K_eV": -0.01}}, "hole_capture": {"reaction": "H_i–O_i(+1) + h⁺ → H_i–O_i(+2)", "centre": "repulsive", "energy_released_eV": {"HSE06": 0.69, "DD-r²SCAN": 1.11, "HISS": 1.09, "r²SCAN": 0.0}, "barrier_rests_on_an_extended_curve_in": "HSE06 and r²SCAN", "barrier_on_the_curves_eV": {"HSE06": 0.07, "DD-r²SCAN": 0.01, "HISS": 0.03}, "Marcus's_barrier_eV": {"HSE06": 0.08, "DD-r²SCAN": 0.02, "HISS": 0.03, "r²SCAN": 0.23}, "absorbed_light_that_frees_the_carrier_eV": {"HSE06": 2.22, "DD-r²SCAN": 2.7, "HISS": 2.78, "r²SCAN": 1.08}, "doubts_on_the_cross_section": "A point charge overstates the repulsion of so heavy or weakly screened a carrier.", "direct_multiphonon_cross_section_at_300_K_cm²": {"HSE06": 3.1e-21, "DD-r²SCAN": 3.5e-20, "HISS": 1.5e-20, "r²SCAN": 7.3e-24}, "its_range_among_the_hybrids_in_decades": 1.1, "in_HSE06": {"coupling_eV_per_u½Å": 0.015, "coupling_taken_at": "H_i–O_i(+2)", "Sommerfeld_factor_at_300_K": 3.1e-06, "coefficient_at_300_K_cm³_per_s": 1.6e-14, "cross_section_cm²": {"150 K": 3.2e-23, "450 K": 2.8e-20}, "its_activation_energy_near_300_K_eV": 0.15}}, "agreement_between_methods": {"the_level_lies": {"in the gap's lower half": "HSE06, DD-r²SCAN, HISS and r²SCAN"}, "the_lower_barrier_on_the_curves_is": {"neither, within 0.05 eV or both too high": "HSE06", "the hole's": "DD-r²SCAN and HISS", "the electron's": "r²SCAN"}, "the_electron's_capture_is": {"inverted": "HSE06, DD-r²SCAN, HISS and r²SCAN"}, "the_hole's_capture_is": {"not inverted": "HSE06, DD-r²SCAN, HISS and r²SCAN"}, "range_of_λ_among_the_hybrids_as_percent_of_its_mean": 13}, "atoms_in_HSE06": {"orbital_that_takes_the_carrier": "By Löwdin's projections at x = 0.5 and one k-point, which can make like atoms differ, it has 51% on O1 (mostly p) and 30% on O3 (mostly p), and 1% on the half of the atoms that is furthest from the defect.", "bonds_and_near_distances_that_change_most_Å_from_+2_to_+1": ["O3–In6 2.571 → 2.204", "In3–O1 2.311 → 2.147", "O3–O1 1.306 → 1.448", "In1–O1 2.186 → 2.098", "In5–O3 2.209 → 2.128", "O9–In6 2.208 → 2.275"], "columns": "atom | place at x = 0, in Å from the defect's middle | move to x = 1, in Å | moments at x = 0 and 1, in μB | Bader charges likewise", "nearest_atoms": ["H1 | 0.49 1.01 -1.25 | -0.06 -0.02 0.00 | 0.00 0.00 | 0.60 0.61", "O1 | -0.49 -1.01 1.25 | 0.07 -0.02 0.02 | 0.52 0.00 | -0.34 -0.69", "O2 | -0.14 1.42 -1.88 | 0.02 0.03 -0.04 | 0.00 0.00 | -1.31 -1.32", "O3 | -0.40 -0.23 0.20 | 0.12 -0.16 -0.23 | 0.38 0.00 | -0.48 -0.77", "O4 | 1.88 1.62 -0.12 | 0.00 0.01 0.01 | 0.00 0.00 | -1.32 -1.32", "In1 | -2.04 -2.55 1.25 | 0.10 0.08 -0.02 | 0.01 0.00 | 1.98 1.99", "In2 | 0.81 3.28 -1.04 | 0.01 -0.01 0.00 | 0.00 0.00 | 1.97 1.97", "In3 | 1.34 0.36 1.60 | -0.10 -0.06 -0.02 | 0.01 0.00 | 2.00 2.01", "In4 | 0.46 0.17 -3.69 | -0.01 -0.01 -0.01 | 0.00 0.00 | 1.98 1.98", "O5 | 1.95 -0.75 -2.49 | 0.00 0.01 0.00 | 0.00 0.00 | -1.31 -1.31", "O6 | -0.35 1.23 2.58 | -0.03 0.06 0.02 | 0.01 0.00 | -1.30 -1.30", "In5 | -2.03 0.14 -1.24 | 0.06 0.01 0.05 | 0.01 0.00 | 1.97 1.97", "O7 | -0.42 -3.39 -0.09 | 0.02 -0.07 -0.03 | 0.01 0.00 | -1.30 -1.31", "O8 | -2.81 -1.21 2.68 | -0.02 -0.01 0.01 | 0.01 0.00 | -1.30 -1.31", "O9 | -0.81 -1.19 -2.38 | -0.03 0.02 -0.09 | 0.01 0.00 | -1.30 -1.31", "In6 | 0.81 -2.05 -1.15 | -0.03 0.06 0.05 | 0.01 0.00 | 1.96 1.98"]}, "curves_in_HSE06": {"columns": "x | Q in u½Å | the cell's energy in eV above its own minimum, of H_i–O_i(+2) | of H_i–O_i(+1). Brackets mark a point that the curve leaves out, as one charge's electrons are changing their state there or before it, and a dash one that wasn't obtained.", "points": ["-1.67 | -4.84 | 2.575 | –", "-1.19 | -3.46 | 1.380 | (4.392)", "-0.77 | -2.22 | 0.589 | (3.321)", "-0.37 | -1.07 | 0.140 | 2.281", "0.00 | 0.00 | 0.000 | 1.308", "0.25 | 0.72 | 0.065 | 0.765", "0.50 | 1.45 | 0.254 | 0.353", "0.75 | 2.17 | 0.545 | 0.092", "1.00 | 2.89 | (0.876) | 0.000", "1.31 | 3.79 | (1.207) | 0.159", "1.60 | 4.62 | – | 0.625", "1.87 | 5.42 | – | 1.432", "2.14 | 6.19 | – | 2.641"]}, "host_crystal": {"primitive_cell_Å": ["5.0785 5.0785 5.0785", "5.0785 -5.0785 -5.0785", "-5.0785 5.0785 -5.0785"], "supercell_matrix": [[-1, 1, 0], [-1, -1, -2], [-1, -2, -1]], "nearest_image_Å": 14.4, "means_over_directions_in_r²SCAN": {"optical_permittivity": 4.31, "static_permittivity": 10.5, "mean_longitudinal_optical_phonon_meV": 70}, "masses_of_one_band_and_valley_in_HSE06": {"electron": {"density_of_states": 0.22, "harmonic_mean": 0.22}, "hole": {"density_of_states": 5.0, "harmonic_mean": 4.4}}}, "notes_on_the_results": {"notes_with_values_in_HSE06_unless_they_name_another_method": ["This H_i–O_i(+1) lies 0.11 eV above the lowest that was found at that charge, and so is metastable. The level between the two charges' lowest states is at 0.58 eV from the valence band's edge.", "In the search for starts this pair at +2 lay above its separated parts at every Fermi level, so there it isn't bound, and would last only while they can't move."]}, "run_times": ["HSE06 relaxation and search for lower electronic states in our DFT code, 4 runs (162 atoms): 24 to 48 s each on one H100.", "HSE06 in our DFT code: both charges' relaxations, the points of both curves, and the searches for lower electronic states (162 atoms): 246 s on one H100.", "HSE06 relaxation of the perfect supercell, and band edges in the primitive cell, in our DFT code (160 atoms): 18 s on one H200.", "HSE06 electron–phonon couplings with the band edges in our DFT code (162 atoms): 268 s on one H100.", "DD-r²SCAN in our DFT code: both charges' relaxations, the points of both curves, and the searches for lower electronic states (162 atoms): 263 s on one H100.", "DD-r²SCAN relaxation of the perfect supercell, and band edges in the primitive cell, in our DFT code (160 atoms): 17 s on one H100.", "HISS in our DFT code: both charges' relaxations, the points of both curves, and the searches for lower electronic states (162 atoms): 345 s on one H100.", "HISS relaxation of the perfect supercell, and band edges in the primitive cell, in our DFT code (160 atoms): 38 s on one H200.", "r²SCAN in our DFT code: both charges' relaxations, the points of both curves, and the searches for lower electronic states (162 atoms): 1,014 s on 32 vCPUs (AMD EPYC 9755).", "r²SCAN relaxation of the perfect supercell, and band edges in the primitive cell, in our DFT code (160 atoms): 28 s on 32 vCPUs (AMD EPYC)."]}